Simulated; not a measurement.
{"formula": "Ag2MgInS4", "space_group": "I-4", "property": "Bader charges", "method": {"name": "r²SCAN, with Bader's analysis of the density", "program": "our DFT code", "known_error": "In our tests on over 100 crystals, our DFT code's and VASP's mean charges of an element differed by 0.01 e in the median, and by about 0.3 e at most, in perchlorates, where our DFT code's match a calculation with all the electrons."}, "notes": ["A Bader charge is not an oxidation state: in a salt it's usually smaller, and in an alloy it also counts how the atoms share the space.", "Our own script averages the atoms' charges, and gives any maximum of the density on a bond between two like atoms of a non-metal or metalloid to those atoms.", "Electrons between the atoms, as in an electride, count as an atom's unless the density has a maximum there."], "structure": {"cell": {"a": 5.835, "c": 11.131}, "sites": [["Ag", "2a", 0, 0, 0], ["Ag", "2c", 0, 0.5, 0.25], ["Mg", "2b", 0, 0, 0.5], ["In", "2d", 0, 0.5, 0.75], ["S", "8g", 0.2416, 0.2485, 0.6236]], "relaxed_in": "r²SCAN", "starting_structure": "a calculated one from the Alexandria database"}, "values": {"mean_charges_e": {"Ag": 0.48, "Mg": 1.67, "In": 1.34, "S": -0.99}, "mean_basin_volumes_Å3": {"Ag": 21.8, "Mg": 6.4, "In": 18.9, "S": 30.1}}, "ground_state": {"method": "r²SCAN", "program": "our DFT code", "energy_above_hull_meV_per_atom": 95, "magnetic_order": "none"}, "run_times": {"this_property": ["Our DFT code, r²SCAN single point with Bader charges (8 atoms, 432 k-points): 24 s on 4 vCPUs (AMD EPYC)."]}}